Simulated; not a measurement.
{"formula": "Ba2YF7", "space_group": "P2_1/c", "property": "effective masses", "method": {"name": "r²SCAN without spin–orbit coupling or phonons, as the bare bands' conductivity masses, averaged over each edge's carriers at 300 K", "program": "The DFT code and BoltzTraP2 26.3.1", "known_error": "We have no test on bands as narrow as its holes', whose masses depend strongly on the functional, and whose real carriers often hop as small polarons, while in our tests the electrons' masses of 12 semiconductors were 8% off HSE06's."}, "notes": ["A carrier's mass is the harmonic mean over directions.", "The distance to the next band is the least at one k-point, among the states within 0.1 eV of the edge.", "A density-of-states mass gives the effective density of states at 300 K, and can lie under the conductivity mass where a band isn't parabolic.", "Values are capped at 50 mₑ. A heavier mass is only rough, and the interpolation's noise can make it far too light.", "The remaining notes are on the crystal's structure and ground state.", "The gap of a halide in r²SCAN is typically 25 to 35% too narrow, by our tests."], "caution": "The crystal's structure or ground state is in some doubt; see the notes after the results.", "structure": {"cell": {"a": 5.78, "b": 13.051, "c": 8.791, "beta": 90.62}, "sites": [["Ba", "4e", 0.24, 0.0632, 0.3263], ["Ba", "4e", 0.2385, 0.7215, 0.4419], ["Y", "4e", 0.2777, 0.124, 0.7905], ["F", "4e", 0.0185, 0.1041, 0.5965], ["F", "4e", 0.0179, 0.2475, 0.3099], ["F", "4e", 0.2057, 0.5414, 0.2869], ["F", "4e", 0.2131, 0.1415, 0.0358], ["F", "4e", 0.3755, 0.5737, 0.6271], ["F", "4e", 0.491, 0.1049, 0.5807], ["F", "4e", 0.4916, 0.2334, 0.3032]], "relaxed_in": "r²SCAN", "starting_structure": "a calculated one from the Materials Project"}, "values": {"electron_mass_mₑ": 0.66, "electron_masses_by_direction_mₑ": {"at 19° from a": 0.59, "along b": 0.69, "at 19° from the normal to the ab plane": 0.71}, "electron_density_of_states_mass_mₑ": 0.64, "effective_density_of_conduction_states_at_300_K_per_cm3": 1.3e+19, "conduction_bottom_at": "Γ", "distance_to_the_next_conduction_band_eV": 0.37, "hole_mass_mₑ": "over 50", "hole_masses_by_direction_mₑ": {"at 7° from the normal to the ab plane": 23, "along b": "over 50", "at 7° from a": "over 50"}, "hole_density_of_states_mass_mₑ": 19, "effective_density_of_valence_states_at_300_K_per_cm3": 2.1e+21, "valence_top_at": "Γ", "distance_to_the_next_valence_band_eV": 0.0}, "ground_state": {"method": "r²SCAN", "program": "dft", "energy_above_hull_meV_per_atom": 18, "magnetic_order": "none"}, "notes_on_the_results": {"notes": ["Holes, whose edge lies at Γ: 23.1 mₑ at 7° from the normal to the ab plane, 150 along b and 200 at 7° from a, with a harmonic mean of 55. Their density-of-states mass, with all bands and valleys, is 19.1 mₑ. At the edge's own wavevector, the next band lies 0.03 eV lower. Among the states within 0.1 eV of the edge, that vertical distance falls to zero.", "The remaining notes are on the crystal's structure and ground state.", "Learned potentials relaxed some other structures of this formula and put them higher, and DFT didn't calculate them, so one may still be lower."]}, "run_times": {"this_property": ["r²SCAN single point with band energies, 5 runs (40 atoms, 16 k-points): from 30 s (bands at 33 k-points) to 2.4 min (bands at 320 k-points) on 16 vCPUs (AMD EPYC), summing to 5.8 min.", "BoltzTraP2, band interpolation and Boltzmann transport (40 atoms, 22 bands, 232 irreducible k-points): 6 s on 4 vCPUs (AMD EPYC).", "Together these used 93 vCPU-minutes."]}}